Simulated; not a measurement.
{"formula": "YFe2GaC", "space_group": "Cmcm", "property": "relaxed structure and formation energy", "method": {"name": "r²SCAN", "program": "dft", "known_error": "On magnetic metals in our tests, it missed measured formation enthalpies by 0.08 eV per atom and volumes by 2% on average. Its competing phases and elements may have used any of our builds. Put on one zero, their energies agreed within 0.13 meV per atom in nine of ten, but about one magnetic run in fifty ended in another state."}, "notes": ["A learned potential took the relaxation's first steps, and DFT finished it. No distortion of lower symmetry was looked for, except any that an order of spins or orbitals brings, so the crystal may be unstable against one.", "The hull is built from a list of measured and predicted phases of these elements, in the same method. Most of those were relaxed by a learned potential and then loosely by DFT, which in a few left the potential's cell as it was.", "In our tests the cohesive energies of 22 transition metals missed by 0.4 eV per atom on average, and a compound carries its elements' errors in proportion.", "The states at the Fermi level are averaged over about 0.1 eV.", "Our list of phases has no other structure of this formula, so none was compared.", "r²SCAN puts the magnetic metals Cr, Fe and Co too low in energy beside many of their compounds, so one that has been made can seem unstable, most of all where that element is among its competing phases. In our tests, the formation energies of CoSb, Co₂P, Zr₂Co, HfCo₂, FeGe, FeSi and Cr₃Si lay about 0.1 to 0.2 eV per atom above measured ones, but those of Pt's alloys with Cr or Fe (CrPt₃, FePt, FePt₃ and Fe₃Pt) lay about as far below.", "r²SCAN can give a metal moments that are too large, or that the real one lacks, and can choose the wrong order."], "values": {"formation_energy_eV_per_atom": -0.302, "energy_above_hull_meV_per_atom": 54, "cohesive_energy_eV_per_atom": 5.08, "band_gap_eV": 0.0, "states_at_fermi_level_per_eV_per_atom": 0.42, "unenhanced_sommerfeld_coefficient_mJ_per_K2_per_mol_of_atoms": 0.99, "density_g_per_cm3": 6.56, "volume_Å3_per_atom": 14.3, "magnetic_order": "antiferromagnetic", "kind_of_order_is_decided_in_this_method": true, "net_moment_μB_per_formula_unit": 0.0, "dimensions_of_bonding": 3, "is_polar": false, "nearest_neighbours_Å": {"Fe–C": 1.83, "Fe–Ga": 2.44, "Y–C": 2.61}, "neighbours": {"Y": "4 C at 2.61 Å, 3 Ga (1 at 2.97 and 2 at 3.04 Å), 10 Fe (4 at 3.18, 4 at 3.19 and 2 at 3.51 Å) and 4 Y (2 at 3.64 and 2 at 3.73 Å)", "Fe": "1 C at 1.83 Å, 3 Ga (2 at 2.44 and 1 at 2.45 Å), 3 Fe (2 at 2.70 and 1 at 2.85 Å) and 4 Y (2 at 3.18 and 2 at 3.19 Å)", "Ga": "6 Fe (4 at 2.44 and 2 at 2.45 Å) and 3 Y (1 at 2.97 and 2 at 3.04 Å)", "C": "2 Fe at 1.83 Å (180° apart) and 4 Y at 2.61 Å [CFe₂Y₄ octahedron]"}, "shortest_distances_of_other_pairs_Å": {"Ga–Ga": 3.64}, "lowest_mixture_of_other_formulas": [{"formula": "Fe", "share_of_atoms": 0.4}, {"formula": "YGa2", "space_group": "P6/mmm", "share_of_atoms": 0.3, "formation_energy_eV_per_atom": -0.773, "structure_is_from": "the Materials Project"}, {"formula": "Y4C7", "space_group": "P2_1/c", "share_of_atoms": 0.275, "formation_energy_eV_per_atom": -0.451, "structure_is_from": "the Materials Project"}, {"formula": "C", "share_of_atoms": 0.025}], "energy_above_that_mixture_meV_per_atom": 54}, "structure": {"cell": {"a": 3.642, "b": 10.804, "c": 7.271}, "sites": [["Y", "4c", 0, 0.4621, 0.25], ["Fe", "8f", 0, 0.1653, 0.054], ["Ga", "4c", 0, 0.7371, 0.25], ["C", "4a", 0, 0, 0]], "relaxed_in": "r²SCAN", "before_relaxation": {"source": "a calculated one, made by putting other elements into a structure from the Materials Project or the Crystallography Open Database and relaxing it with the learned potential PET-OMat", "space_group": "Cmcm", "cell": {"a": 3.839, "b": 10.485, "c": 6.976}, "sites": [["Y", "4c", 0, 0.4544, 0.25], ["Fe", "8f", 0, 0.1636, 0.0659], ["Ga", "4c", 0, 0.7351, 0.25], ["C", "4a", 0, 0, 0]]}}, "notes_on_the_results": {"notes": ["Through its 4 C, Y shares edges with 4 Y, and corners with 4 Y (Y–C–Y 180°). That count leaves out Fe and Ga.", "The formation energy is relative to hcp Y (ferromagnetic in r²SCAN, unlike the real metal; the moments lower that metal by about 40 meV per Y atom), ferromagnetic bcc Fe, α-Ga and graphite."]}, "run_times": {"relaxation_and_ground_state": ["r²SCAN single point, 10 runs: from 12 s (10 atoms, 300 k-points, spin-polarised, light settings) to 2.0 min (20 atoms, 300 k-points, spin-polarised) on 4 vCPUs, summing to 6.0 min.", "r²SCAN single point, 13 runs (spin-polarised): from 7 s (10 atoms, 400 k-points, light settings) to 49 s (20 atoms, 162 k-points, light settings) on 16 vCPUs, summing to 4.3 min.", "r²SCAN relaxation, 4 runs (spin-polarised): from 24 s (20 atoms, 144 k-points, 8 steps) to 86 s (20 atoms, 144 k-points, 7 steps) on 16 vCPUs, summing to 2.9 min.", "r²SCAN single point with band energies (20 atoms, 300 k-points, bands at 167 k-points, spin-polarised): 44 s on 16 vCPUs (AMD EPYC).", "Together these used 2.5 vCPU-hours."]}}